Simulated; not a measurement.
{"formula": "Sr2YAlTe5", "space_group": "Cmc2_1", "property": "spontaneous polarisation and its reversal", "method": {"name": "r²SCAN+rVV10, with a search for a non-polar structure from which the Berry phase could be followed, at 0 K", "program": "The DFT code, with our own scripts for that search", "known_error": "In our tests on eight crystals a second program repeated the reference's energy within about 4 meV per atom, but those references all had sound paths to their crystals, and lay less than 200 meV per atom above them."}, "notes": ["The reference was relaxed with its symmetry held, and is given with its own axes, origin and order of sites.", "The search went on to far references, which take a large shear, or a shift of over 1.2 Å for some atom or 0.56 Å as a root mean square.", "References were sought only in the crystal's primitive cell. An antipolar order that needs a larger cell wasn't tried, and could lie far lower, even below the crystal.", "The values leave out spin–orbit coupling.", "The remaining notes are on the crystal's structure and ground state.", "The gap in r²SCAN+rVV10 is typically 20 to 30% too narrow, by our tests.", "With spin–orbit coupling a gap in r²SCAN+rVV10 is usually too narrow, so it needn't be nearer the real one than the gap without."], "caution": "Some of these results are doubtful; see the notes after them.", "structure": {"cell": {"a": 4.361, "b": 19.802, "c": 13.788}, "sites": [["Sr", "4a", 0, 0.1196, 0], ["Sr", "4a", 0, 0.1237, 0.3566], ["Y", "4a", 0, 0.2044, 0.6563], ["Al", "4a", 0, 0.4393, 0.255], ["Te", "4a", 0, 0.0429, 0.6451], ["Te", "4a", 0, 0.2945, 0.0046], ["Te", "4a", 0, 0.3124, 0.3172], ["Te", "4a", 0, 0.3554, 0.6767], ["Te", "4a", 0, 0.5014, 0.4177]], "relaxed_in": "r²SCAN+rVV10", "starting_structure": "a calculated one from the Alexandria database"}, "values": {"spontaneous_polarisation_μC_per_cm2": null, "switching_barrier_upper_bound_meV_per_atom": null, "polar_well_depth_upper_bound_meV_per_atom": null, "ideal_switching_field_upper_bound_MV_per_cm": null, "reference_energy_above_the_crystal_meV_per_atom": 154, "reference_structure": {"space_group": "Cmcm", "cell": {"a": 4.519, "b": 20.664, "c": 12.927}, "sites": [["Sr", "8f", 0, 0.3987, 0.0643], ["Y", "4c", 0, 0.7226, 0.25], ["Al", "4c", 0, 0.1026, 0.25], ["Te", "4a", 0, 0, 0], ["Te", "4c", 0, 0.5397, 0.25], ["Te", "4c", 0, 0.8622, 0.25], ["Te", "8f", 0, 0.1928, 0.0942]]}}, "ground_state": {"method": "r²SCAN+rVV10", "program": "dft", "energy_above_hull_meV_per_atom": 9, "magnetic_order": "none"}, "notes_on_the_results": {"notes": ["No polarisation or barrier is given. The reference is a non-polar structure halfway to the reversed crystal, but it has no gap, or one under 0.15 eV, in r²SCAN+rVV10 (whose gaps are usually too narrow). Each atom is taken straight to a nearby place of its kind in the reversed copy, so routes on which a group turns far, and most on which layers slide, aren't tried.", "With no path to it, a reference this high says little of how firmly the crystal is polar, and no depth is given for the polar well.", "A far one, in space group C2/c, lies 231 meV per atom above the crystal. It gives no polarisation, since it has no gap, or one under 0.15 eV, in r²SCAN+rVV10 (whose gaps are usually too narrow)."]}, "run_times": {"this_property": ["r²SCAN+rVV10 relaxation, 4 runs (18 atoms): from 21 s (20 k-points, 9 steps) to 38 s (81 k-points, 6 steps) on 16 vCPUs (AMD EPYC), summing to 1.9 min.", "r²SCAN+rVV10 single point, 2 runs (18 atoms): 24 s (192 k-points) and 31 s (160 k-points) on 16 vCPUs (AMD EPYC).", "Together these used 46 vCPU-minutes."]}}